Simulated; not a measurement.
{"step": "a step that breaks O235–H237 and forms Si101–O235 and O105–H237, which the search gave in place of Si–O + H₂O → Si–OH + H–O", "site": "one of the stack's own Si–O bonds", "place": "0.1 Å into the Si from interface 1, the upper (001) face of Si under HfSiO₄", "stack": "HfSiO₄ on Si(001)", "model": "The clean cell has 234 atoms and is 10.9 × 10.9 Å in the plane. It repeats 17 Å of Si and 16 Å of amorphous HfSiO₄, with no vacuum. The cell is a periodic stack of 17 Å of Si(001), at its own r²SCAN lattice in the plane, and 16 Å of amorphous HfSiO₄, of about 5.5 g/cm³. The channel's two faces have 24 Si–O and 4 Si–H bonds, and 2 Si–Si between their own atoms. The film has just enough oxygen to close every shell. The learned potentials NEP89 and PET-MAD melted the film and cooled it over about 160 ps, with restraints that kept the faces' chosen bonds, the layers and a small dipole, and kept it from crystallising. It was chosen from several such quenches for a clean gap and a weak field in the channel, in r²SCAN. r²SCAN made and undid 24 defects in it, to let it settle, and relaxed its atoms and its period. A real interface has many local structures, and this is only one model.", "method": "Plane-wave PAW DFT in our DFT code, with waves that fade out about a cutoff of 510 eV and end at 561, the one k-point (¼, ¼, ¼) and 0.01 eV of Gaussian smearing. A model of springs sketched routes for this step, with its possible partners and the sides from which they meet. PET-MAD and another learned potential followed those, and proposed 2 routes. The meta-GGA r²SCAN took a single point at each one's top, and relaxed the ends of each, with all atoms free in a fixed lattice. It ran a climbing-image nudged elastic band of five inner images on 1 of them. The screened hybrid HSE06 then relaxed that route's ends and band again. The values in the double range-separated hybrid HISS are single points on HSE06's structures. The values in r²SCAN+rVV10 and the GGA RPBE are single points on r²SCAN's structures. The periodic images of each stage's fitted dipole are removed by this study's own model of layered dielectrics. Every functional's start, top and end were solved with a search for lower electronic states. This is one step at one site of one model, and another mechanism can be lower. The energies have no vibrations, tunnelling or temperature.", "known_errors": "Against 10 measured activation energies of H₂'s reaction with dangling bonds and of the H's loss, with zero-point terms, HSE06 was 0.35 eV off on average (16% of their size). That missed our marks, but beat predicting no change between like cases. The others' mean misses were: HISS 0.36 eV (17%), r²SCAN 0.39 eV (18%). At the Si and Ge of a channel, its barriers counted from H₂ in the gas were on average 0.33 eV too low (21%), and its energies to free an H atom 0.48 eV too high (18%). Some of the measured barriers count from H₂ dissolved in the oxide, which could move that first error by 0.1 eV (6%) either way. Those are all in Si, SiGe, SiC or SiO₂, and no other material's, passivant's or step's energy was checked. In 162 cases drawn at random, a wider search from another seed found a top over 0.1 eV lower in r²SCAN for 11, by up to 1.05 eV (65% of its barrier). In 124 cases, VASP's r²SCAN barrier on the same structures differed by 0.01 eV on average (0.9%).", "notes": ["The path was begun for the named step, so a more direct one between these ends can be much lower.", "In HSE06 and r²SCAN the step between the relaxed ends differs from its name, as Si100–O105 is bonded at both ends, Si101–O235 also forms and Si100–O235 is parted at both ends.", "In HSE06 and r²SCAN no part of the molecule ends on the bond's own Si100.", "The two paths differ in whether O107–Hf172 changes, so some of the functionals' spread may come from that."], "conventions": "The reaction energy is the end's less the start's. Each is this route's own local minimum, with the reactants or the products side by side, and their lowest form can lie well under it. Atoms keep their numbers in the clean stack, but for added ones and the site's own H, which follow those, and z runs across the layers. Each near atom is given in one periodic image, so a bond may cross the cell's edge. An IAO charge is an atom's charge in our DFT code's intrinsic atomic orbitals.", "bonds_in_HSE06": {"broken": ["O235–H237"], "formed": ["Si101–O235", "O105–H237"]}, "barrier_eV": {"HSE06": 1.64, "HISS": 1.65, "r²SCAN": 1.74, "r²SCAN+rVV10": 1.8, "RPBE": 1.67}, "reverse_barrier_eV": {"HSE06": 0.49, "HISS": 0.39, "r²SCAN": 0.51, "r²SCAN+rVV10": 0.56, "RPBE": 0.58}, "reaction_energy_eV": {"HSE06": 1.15, "HISS": 1.26, "r²SCAN": 1.23, "r²SCAN+rVV10": 1.24, "RPBE": 1.09}, "eV over the neutral site alone and H₂O in the gas": {"start": {"HSE06": 0.02, "HISS": -0.12, "r²SCAN": -0.28, "r²SCAN+rVV10": -0.55, "RPBE": 0.66}, "top": {"HSE06": 1.65, "HISS": 1.54, "r²SCAN": 1.45, "r²SCAN+rVV10": 1.24, "RPBE": 2.33}, "end": {"HSE06": 1.16, "HISS": 1.15, "r²SCAN": 0.94, "r²SCAN+rVV10": 0.69, "RPBE": 1.75}}, "agreement_of_the_functionals": {"spread_of_the_barrier": "0.16 eV, or 10% of HSE06's barrier", "all_give_the_reaction_energy_one_sign": true}, "paths": {"HSE06": {"distance_along_it_angstrom": [0.0, 1.28, 2.38, 3.87, 5.19, 6.63, 7.99], "uncorrected_energy_eV": [0.0, 0.13, 0.19, 0.56, 1.64, 1.3, 1.15], "lengths_angstrom": {"Si100–O235": [3.19, 3.1, 3.17, 3.1, 3.17, 3.03, 3.01], "Si101–O235": [3.45, 3.26, 3.24, 3.12, 3.07, 2.8, 1.88], "O105–H237": [3.07, 2.33, 1.72, 1.36, 0.96, 0.99, 0.99], "O235–H237": [0.98, 0.96, 0.97, 1.03, 2.02, 3.24, 3.12]}}, "r²SCAN": {"distance_along_it_angstrom": [0.0, 1.32, 2.44, 3.56, 5.03, 6.42, 7.86], "uncorrected_energy_eV": [0.0, 0.14, 0.25, 0.56, 1.74, 1.4, 1.22], "lengths_angstrom": {"Si100–O235": [3.2, 3.09, 3.15, 3.12, 3.14, 3.03, 3.01], "Si101–O235": [3.46, 3.29, 3.25, 3.16, 3.08, 2.87, 1.89], "O105–H237": [3.05, 2.25, 1.72, 1.44, 0.97, 0.99, 0.99], "O107–Hf172": [2.8, 2.84, 2.95, 3.06, 3.08, 3.15, 3.17], "O235–H237": [0.98, 0.97, 0.97, 1.01, 1.99, 3.23, 3.13]}}}, "hydrogen's_vibrations_in_r²SCAN": {"moving_atoms_with_all_others_held": ["H237"], "harmonic_modes_per_cm": {"start": [689, 1136, 3314], "top": ["592i", 1099, 3600], "end": [778, 1228, 3062]}, "zero_point_energy_to_add_eV": {"barrier": {"H": -0.027, "D": -0.019}, "reverse_barrier": {"H": -0.023, "D": -0.016}, "reaction_energy": {"H": -0.004, "D": -0.003}}}, "rates": {"about": "Estimates as (kT/h) exp(−barrier/kT), with any zero-point term above, and with no entropy or tunnelling. They are for atoms that already lie as at that end, so the supply of a reactant isn't in them. A barrier under 0.15 eV has none, nor has a path with no top between its ends, or an end that is held or that lies over a dip. The isotope ratio is from the harmonic partition functions of the modes above. An error of 0.1 eV is a factor of 18 at 125 °C, and of 6 at 400 °C.", "forward at 125 °C": {"log10_per_second": {"HSE06": -7.5, "HISS": -7.6, "r²SCAN": -8.8, "r²SCAN+rVV10": -9.5, "RPBE": -7.9}, "spread_in_decades": 2.0, "rate_over_that_with_D_for_every_moving_H": 1.4}, "forward at 400 °C": {"log10_per_second": {"HSE06": 1.1, "HISS": 1.0, "r²SCAN": 0.3, "r²SCAN+rVV10": -0.1, "RPBE": 0.8}, "spread_in_decades": 1.2, "rate_over_that_with_D_for_every_moving_H": 1.4}, "reverse at 125 °C": {"log10_per_second": {"HSE06": 7.0, "HISS": 8.3, "r²SCAN": 6.8, "r²SCAN+rVV10": 6.1, "RPBE": 5.9}, "spread_in_decades": 2.4, "rate_over_that_with_D_for_every_moving_H": 1.3}, "reverse at 400 °C": {"log10_per_second": {"HSE06": 9.7, "HISS": 10.4, "r²SCAN": 9.5, "r²SCAN+rVV10": 9.1, "RPBE": 9.0}, "spread_in_decades": 1.4, "rate_over_that_with_D_for_every_moving_H": 1.3}}, "electrons_in_HSE06": {"gap of Si, eV": 1.13, "start": {"iao_charges": {"O235": -0.7, "H236": 0.42, "H237": 0.39, "Si100": 1.0, "O105": -0.88}}, "top": {"iao_charges": {"O235": -0.81, "H236": 0.39, "H237": 0.4, "Si100": 0.99, "O105": -0.73}}, "end": {"iao_charges": {"O235": -0.79, "H236": 0.4, "H237": 0.39, "Si100": 0.94, "O105": -0.73}}}, "ends_in_HSE06": {"start": [{"atom": "O235", "bonds_angstrom": {"H236": 0.964, "H237": 0.978, "Hf196": 2.304}, "bond_angles_degrees": [104.5, 108.6, 137.6]}, {"atom": "H236", "bonds_angstrom": {"O235": 0.964}}, {"atom": "H237", "bonds_angstrom": {"O235": 0.978}}, {"atom": "Si100", "bonds_angstrom": {"O111": 1.651, "O105": 1.684, "Si92": 2.369, "Si91": 2.392}, "bond_angles_degrees": [94.4, 103.8, 105.8, 115.5, 115.8, 120.9]}, {"atom": "O105", "bonds_angstrom": {"Si101": 1.678, "Si100": 1.684, "Hf196": 2.657}, "bond_angles_degrees": [97.2, 123.0, 138.5]}], "end": [{"atom": "O235", "bonds_angstrom": {"H236": 0.965, "Si101": 1.879, "Hf196": 2.241}, "bond_angles_degrees": [114.9, 115.3, 118.4]}, {"atom": "H236", "bonds_angstrom": {"O235": 0.965}}, {"atom": "H237", "bonds_angstrom": {"O105": 0.991}}, {"atom": "Si100", "bonds_angstrom": {"O111": 1.628, "O105": 1.79, "Si91": 2.357, "Si92": 2.374}, "bond_angles_degrees": [89.3, 93.3, 108.3, 114.8, 120.8, 127.5]}, {"atom": "O105", "bonds_angstrom": {"H237": 0.991, "Si100": 1.79, "Si101": 1.859}, "bond_angles_degrees": [111.4, 115.3, 127.5]}]}, "near_atoms_in_HSE06_angstrom": {"start": {"H237": [2.8, -1.63, 0.99], "O105": [0.46, -0.25, -0.46], "O235": [1.85, -1.78, 1.18], "Si100": [-0.48, -1.54, -0.99], "Si101": [1.6, 0.81, -1.08], "O220": [-0.12, 1.5, 1.81], "O111": [-0.87, -2.05, 0.53], "O112": [2.07, 1.67, 0.25], "Hf196": [0.11, -0.63, 2.15], "H236": [1.8, -2.7, 1.46], "Si219": [1.49, 1.91, 1.73], "O107": [-2.35, 2.14, -0.55], "Si90": [0.42, 2.3, -2.4], "O133": [1.94, 0.59, 2.64], "Si91": [-2.11, -0.52, -2.4], "Si98": [-1.24, 3.32, -0.99], "Si97": [-3.38, 1.06, -1.28], "Si95": [3.25, -0.51, -2.19], "Si92": [0.64, -3.13, -2.34], "O209": [0.5, -2.3, 3.17], "Si82": [-0.81, 0.88, -3.82], "Si104": [4.11, -2.45, -1.01], "H114": [2.03, -4.49, 0.2], "Si103": [2.42, -4.13, -1.19], "O115": [4.37, -2.36, 0.63], "O110": [-2.92, -3.78, -0.19], "Si127": [-0.08, -3.84, 3.36], "O135": [0.91, -4.87, 2.55], "O185": [4.35, -0.99, 3.4], "Hf134": [5.06, -2.69, 2.52], "O202": [3.82, -3.77, 3.74]}, "top, those over 0.1 Å from the start": {"H237": [0.0, 0.0, 0.0], "O105": [0.18, -0.11, -0.94], "O235": [1.28, -1.17, 1.02], "Si100": [-0.75, -1.6, -1.36], "Si101": [1.65, 0.88, -1.23], "O111": [-1.35, -1.94, 0.08], "O112": [2.01, 1.58, 0.21], "Hf196": [0.21, -0.54, 2.56], "H236": [2.16, -1.55, 1.05], "O107": [-2.34, 2.04, -0.74], "Si90": [0.41, 2.36, -2.5], "O133": [1.99, 0.74, 2.82], "Si91": [-2.25, -0.49, -2.73], "Si97": [-3.43, 1.0, -1.41], "Si92": [0.6, -3.17, -2.45], "O209": [0.76, -2.29, 3.34], "Si82": [-0.84, 0.94, -3.94], "H114": [1.87, -4.48, 0.19], "O110": [-2.96, -4.04, -0.12], "Si127": [0.08, -3.8, 3.36], "O135": [1.05, -4.87, 2.58]}, "end, those over 0.1 Å from the start": {"H237": [-0.84, 0.71, -0.85], "O105": [-0.14, 0.02, -0.73], "O235": [1.61, -0.7, 0.48], "Si100": [-0.75, -1.61, -1.15], "Si101": [1.61, 0.64, -0.84], "O111": [-0.99, -2.02, 0.41], "O112": [2.03, 1.8, 0.27], "H236": [2.49, -1.0, 0.75], "O107": [-2.15, 1.86, -0.8], "Si90": [0.55, 2.21, -2.37], "O133": [1.97, 0.67, 2.74], "Si91": [-2.29, -0.61, -2.62], "Si98": [-1.2, 3.24, -1.08], "Si97": [-3.43, 0.98, -1.4], "O209": [0.84, -2.23, 2.82], "H114": [1.92, -4.49, 0.21], "Si127": [0.14, -3.69, 3.15], "O135": [1.04, -4.87, 2.5]}}, "run_times": ["r²SCAN relaxation in our DFT code (234 atoms): 97 s on 16 vCPUs (AMD EPYC).", "r²SCAN single point with a search for lower states in our DFT code, 4 runs (234 to 237 atoms): 191 to 450 s each on 16 vCPUs (AMD EPYC, Intel Xeon Platinum 8488C).", "sketches of the reaction's routes from a model of springs: 4 s on 2 vCPUs (AMD EPYC).", "searches for saddles and their ends with a learned potential, and not DFT (237 atoms): 44 s on one shared H100.", "r²SCAN single point in our DFT code, 2 runs (237 atoms): 89 to 227 s each on 16 vCPUs (Intel Xeon).", "r²SCAN relaxation of a reaction's end in our DFT code, 4 runs (237 atoms): 114 to 547 s each on 16 vCPUs (AMD EPYC, Intel Xeon).", "search of the reaction's routes with the learned potential PET-MAD (237 atoms): 561 s on 16 vCPUs (AMD EPYC).", "r²SCAN elastic band in our DFT code (237 atoms): 1,711 s on 16 vCPUs (AMD EPYC 9755).", "HSE06 relaxation in our DFT code (234 atoms): 419 s on 16 vCPUs (AMD EPYC).", "HSE06 single point with a search for lower states in our DFT code (234 atoms): 46 s on one H200.", "HSE06 relaxation of a reaction's end in our DFT code, 2 runs (237 atoms): 627 to 752 s each on 16 vCPUs (AMD EPYC, AMD EPYC 9755).", "HSE06 elastic band in our DFT code (237 atoms): 2,470 s on 32 vCPUs (AMD EPYC).", "HSE06 single point with a search for lower states in our DFT code, 3 runs (237 atoms): 1,054 to 3,709 s each on 32 vCPUs (AMD EPYC, Intel Xeon).", "HISS single point with a search for lower states in our DFT code, 3 runs (237 atoms): 1,092 to 2,688 s each on 32 vCPUs (AMD EPYC, Intel Xeon).", "HISS single point with a search for lower states in our DFT code (234 atoms): 94 s on one H100.", "RPBE single point with a search for lower states in our DFT code, 4 runs (234 to 237 atoms): 109 to 185 s each on 16 vCPUs (AMD EPYC, AMD EPYC 9755, Intel Xeon 6975P-C).", "r²SCAN+rVV10 single point with a search for lower states in our DFT code, 4 runs (234 to 237 atoms): 193 to 240 s each on 16 vCPUs (AMD EPYC, AMD EPYC 9755, Intel Xeon).", "r²SCAN displacements of hydrogen in our DFT code, 3 runs (237 atoms): 200 to 548 s each on 16 vCPUs (AMD EPYC, Intel Xeon)."]}